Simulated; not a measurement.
{"formula": "Sb2AsS2", "space_group": "C2/m", "property": "point defect", "of": {"defect": "S vacancy", "site": ["S", "4i", 0.3996, 0, 0.0747]}, "method": {"name": "r²SCAN+rVV10 supercell at one k-point, searched from several starting structures in PBEsol, corrected for its size, and set against HSE06's band edges", "program": "VASP 6.6.1, with our DFT code for the band edges and the permittivity, and pydefect 0.10.1 for the correction", "known_error": "Seven anion vacancies' levels were 0.6 eV from measured ones on average; formation energies were 0.5 eV off for Schottky and Frenkel pairs, nearly all in halides, and a like calculation of neutral oxygen vacancies was 0.8 eV off."}, "notes": ["Charges from +2 to −2 were calculated, in a supercell of 50 atoms whose images lie 10.9 Å apart. There, at one mean-value k-point, away from Γ, VASP relaxed 15 defect structures with PBEsol, and then, with r²SCAN+rVV10, the best at each charge that the defect held. A relaxation stops, often at its first step in the second functional, once it is predicted to gain under 4 meV more in the first or 8 meV in the second, and that gain is counted. One that runs out of steps may have up to 50 meV left. The size correction (after Kumagai and Oba) uses a static permittivity of 15 to over 200 by axis. Of two sites it is on the one that is lowest at a charge of 0, by 0.18 eV in PBEsol. Its other charges were started only there, and on another site its levels may differ."], "caution": "The crystal's structure or ground state is in some doubt; see the notes after the results.", "values": {"host_band_gap_eV": 0.64, "stable_charges": [0], "transition_levels": [], "formation_energy_with_fermi_level_at_valence_band_top_eV": {"+2": 1.01, "+1": 0.95, "0": 0.88}, "formation_energy_with_fermi_level_in_mid_gap_eV": 0.88, "growth_for_these_energies": {"favours_the_defect": "most", "chemical_potentials_from_elements_at_0_K_eV": {"S": -0.55}, "in_equilibrium_with": ["elemental Sb", "solid SbAs from the Materials Project"]}, "opposite_growth": {"chemical_potentials_from_elements_at_0_K_eV": {"S": -0.47}, "in_equilibrium_with": ["elemental As", "solid Sb₂S₃ from the Materials Project"], "adds_to_formation_energy_eV": 0.08}}, "structure": {"cell": {"a": 10.886, "b": 3.95, "c": 12.747, "beta": 116.44}, "sites": [["Sb", "4i", 0.0499, 0, 0.3301], ["Sb", "4i", 0.1909, 0, 0.1011], ["As", "4i", 0.3949, 0, 0.5117], ["S", "4i", 0.2037, 0, 0.7369], ["S", "4i", 0.3996, 0, 0.0747]], "relaxed_in": "r²SCAN+rVV10", "starting_structure": "a measured one from the Crystallography Open Database"}, "ground_state": {"method": "r²SCAN+rVV10", "program": "our DFT code", "energy_above_hull_meV_per_atom": 0, "magnetic_order": "none"}, "notes_on_the_results": {"notes": ["Aligned by the mean electrostatic potential, HSE06's valence-band top lies 0.13 eV below r²SCAN+rVV10's, and its conduction-band bottom 0.18 eV above r²SCAN+rVV10's, whose gap is 0.33 eV with the supercell's settings. These values leave out spin–orbit coupling, which narrows the ground state's gap by 0.03 eV. Unless it is said below, a deep level stays put while those edges move, so its depth changes by that edge's shift.", "The defect is neutral at every Fermi level, with no level in the gap. No positive state was found to be stable in the gap (though the crossing (+1/0) lies only 0.08 eV inside the valence band).", "At a charge of 0, its 3 nearest Sb (at first 2.44 to 2.82 Å away) move by up to 0.2 Å outwards and 0.3 Å inwards.", "At a charge of +2 it or the atoms near it can rearrange, but the best such structure that was found misses being stable by 0.13 eV where it comes nearest: its 3 nearest Sb (at first 2.44 to 2.82 Å away) move by 0.1 to 0.7 Å outwards.", "The remaining notes are on the crystal's structure and ground state.", "In r²SCAN+rVV10, a gap as narrow as this crystal's is often half the real one, or less."]}, "run_times": {"this_property": ["Our DFT code, r²SCAN single point, 2 runs (10 atoms): 4 s (36 k-points) and 11 s (180 k-points) on 4 vCPUs (AMD EPYC).", "Our DFT code, r²SCAN single point with band energies (10 atoms, 120 k-points, bands at 169 k-points): 8 s on 16 vCPUs (AMD EPYC).", "Our DFT code, r²SCAN single point with band energies, 4 runs (10 atoms): from 10 s (120 k-points, bands at 10 k-points) to 22 s (108 k-points, bands at 4 k-points) on 4 vCPUs, summing to 54 s.", "Our DFT code, HSE06 single point with band energies (10 atoms, 100 k-points, bands at 3 k-points): 41 min on 16 vCPUs (AMD EPYC).", "Our DFT code, r²SCAN DFPT Γ-point phonons, permittivity and Born charges with their ground state (10 atoms, 180 k-points, 288-point k-mesh for the field's response in a reduced basis): 28 min on 16 vCPUs (AMD EPYC).", "Our DFT code, r²SCAN DFPT Γ-point phonons with their ground state (10 atoms, 735 k-points): 35 min on 16 vCPUs (AMD EPYC).", "pydefect, finite-size charge corrections, 13 runs: 2 to 3 s each on 4 vCPUs (Intel Xeon), summing to 28 s.", "Its runs, timed or not, include those on the perfect crystal, and any on an element, but not those behind its hull of competing phases."]}}